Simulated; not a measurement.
{"formula": "C10H5ClO3", "space_group": "P-1", "property": "orbital make-up of the electronic states", "method": {"name": "r²SCAN+rVV10, with Löwdin's projections of the states", "program": "our DFT code", "known_error": "In our tests on 61 crystals, our DFT code and VASP agreed within 0.05 eV on a centre and 1 point on a share nine times in ten, but another choice of orbitals often changes a share by 10 to 60% of itself, and typically moves a centre by 0.1 eV, or by 0.3 for an early metal's d and 0.7 for a metal's p."}, "notes": ["Our DFT code projects the states on free atoms' orbitals, made orthogonal by Löwdin's method, and our own script averages over energy, so counts and shares are approximate.", "A shell's centre is the mean energy of the middle 80% of its filled states, over all its element's atoms, and its marks are the means around their 10% and 90% points. Its count includes its share of the bonds, so a formally empty shell has one too.", "What a shell has below the lowest energy that is counted, as in the 2s bands of N, O and F, is left out, so its count can be short.", "Energies are from the valence-band top, and states are counted down to −12 eV. A shell may have gaps between its marks, so its centre is a mean and needn't be a level. Weight in a distant band can pull a mark far out, and the centre too.", "The shares of the highest filled and the lowest empty state are means over any states that are degenerate with them. Those within 0.3 eV can differ, since a flatter band nearby can outweigh that state.", "The rest of the states lies in shells that aren't named, such as most elements' outer s, or in no orbital, as between the atoms.", "The remaining notes are on the crystal's structure and ground state.", "In a crystal of molecules, the gap in r²SCAN+rVV10 was typically 35 to 45% narrower than by G₀W₀ in our tests."], "structure": {"cell": {"a": 6.946, "b": 7.145, "c": 8.823, "alpha": 96.12, "beta": 106.09, "gamma": 103.16}, "sites": [["C", "2i", 0.0183, 0.1283, 0.3066], ["C", "2i", 0.0207, 0.6399, 0.3026], ["C", "2i", 0.0762, 0.2475, 0.4672], ["C", "2i", 0.075, 0.7478, 0.4572], ["C", "2i", 0.1821, 0.4711, 0.7721], ["C", "2i", 0.2028, 0.9699, 0.7618], ["C", "2i", 0.2818, 0.3561, 0.5465], ["C", "2i", 0.2838, 0.0956, 0.921], ["C", "2i", 0.3332, 0.4703, 0.6958], ["C", "2i", 0.336, 0.9498, 0.6775], ["H", "2i", 0.1703, 0.0934, 0.9871], ["H", "2i", 0.2237, 0.5583, 0.8901], ["H", "2i", 0.3966, 0.3468, 0.4863], ["H", "2i", 0.4902, 0.5601, 0.7571], ["H", "2i", 0.5023, 0.016, 0.7236], ["O", "2i", 0.1488, 0.1136, 0.2392], ["O", "2i", 0.2796, 0.8466, 0.5299], ["O", "2i", 0.4623, 0.1975, 0.9784], ["Cl", "2i", 0.2061, 0.6444, 0.2073]], "relaxed_in": "r²SCAN+rVV10", "starting_structure": "a measured one from the Crystallography Open Database"}, "values": {"filled_shells": {"C 2p": {"electrons_per_atom": 2.6, "centre_eV": -5.31, "lower_mark_eV": -9.8, "upper_mark_eV": -1.2}, "H 1s": {"electrons_per_atom": 0.7, "centre_eV": -5.99, "lower_mark_eV": -10.0, "upper_mark_eV": -2.6}, "O 2p": {"electrons_per_atom": 4.3, "centre_eV": -3.94, "lower_mark_eV": -7.6, "upper_mark_eV": -0.4}, "Cl 3p": {"electrons_per_atom": 5.0, "centre_eV": -3.34, "lower_mark_eV": -6.6, "upper_mark_eV": -1.4}}, "shares_within_0.3_eV_of_the_valence_band_top_percent": {"O 2p": 71, "C 2p": 19, "H 1s": 6, "Cl 3p": 1, "the rest": 3}, "shares_within_0.3_eV_of_the_conduction_band_bottom_percent": {"C 2p": 75, "O 2p": 20, "Cl 3p": 1, "the rest": 4}, "shares_of_the_highest_filled_state_percent": {"O 2p": 72, "C 2p": 19, "H 1s": 5, "Cl 3p": 1, "the rest": 3}, "shares_of_the_lowest_empty_state_percent": {"C 2p": 75, "O 2p": 20, "the rest": 4}}, "ground_state": {"method": "r²SCAN+rVV10", "program": "our DFT code", "energy_above_hull_meV_per_atom": 315, "magnetic_order": "none"}, "run_times": {"this_property": ["Our DFT code, r²SCAN+rVV10 single point with density of states (38 atoms, 48 k-points, 504-point k-mesh for the density of states): 2.0 min on 16 vCPUs (Intel Xeon)."]}}